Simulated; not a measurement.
{"formula": "K2Cr(CO3)(PO4)", "space_group": "P2_1/m", "property": "orbital make-up of the electronic states", "method": {"name": "r²SCAN+U (U = 1 eV on Cr), with Löwdin's projections of the states", "program": "our DFT code", "known_error": "In our tests on eleven compounds of Cr to Ni, VASP's U, which acts on other orbitals than our DFT code's, gave the d states 1 to 9 points more of the valence edge, in one made the lowest empty state another band's, and moved the d states' centre up by up to 0.4 eV and the anion's p down by up to 0.6 in the five where those were compared, while another choice of orbitals often changes a share by 10 to 60% of itself."}, "notes": ["Our DFT code projects the states on free atoms' orbitals, made orthogonal by Löwdin's method, and our own script averages over energy, so counts and shares are approximate.", "A shell's centre is the mean energy of the middle 80% of its filled states, over all its element's atoms, and its marks are the means around their 10% and 90% points. Its count includes its share of the bonds, so a formally empty shell has one too.", "What a shell has below the lowest energy that is counted, as in the 2s bands of N, O and F, is left out, so its count can be short.", "Energies are from the valence-band top, and states are counted down to −12 eV, or −17 for K 3p. A shell may have gaps between its marks, so its centre is a mean and needn't be a level. Weight in a distant band can pull a mark far out, and the centre too.", "The U lowers the filled states of the shell that it acts on and raises the empty ones, so these figures depend on its size.", "The shares of the highest filled and the lowest empty state are means over any states that are degenerate with them. Those within 0.3 eV can differ, since a flatter band nearby can outweigh that state.", "The rest of the states lies in shells that aren't named, such as most elements' outer s, or in no orbital, as between the atoms. Most metals' empty p shells aren't projected on, so their neighbours' counts and shares take in part of that weight.", "The remaining notes are on the crystal's structure and ground state.", "In our tests on oxides, the gap in r²SCAN with a U missed measured ones by 0.5 eV on average, and was about as often too wide as too narrow.", "r²SCAN+U can choose the wrong magnetic order, or give one to a crystal that really has none."], "structure": {"cell": {"a": 5.49, "b": 6.593, "c": 9.627, "beta": 91.24}, "sites": [["K", "4f", 0.2506, 0.0275, 0.2572], ["Cr", "2e", 0.2226, 0.25, 0.8576], ["C", "2e", 0.2635, 0.25, 0.6076], ["P", "2e", 0.7241, 0.25, 0.0667], ["O", "2e", 0.0552, 0.25, 0.6708], ["O", "2e", 0.288, 0.25, 0.4808], ["O", "2e", 0.4461, 0.25, 0.6984], ["O", "2e", 0.451, 0.25, 0.0213], ["O", "2e", 0.8886, 0.25, 0.9392], ["O", "4f", 0.2247, 0.5596, 0.8439]], "relaxed_in": "r²SCAN+U (U = 1 eV on Cr)", "starting_structure": "a calculated one from the Materials Project"}, "values": {"filled_shells": {"K 3p": {"electrons_per_atom": 6.0, "centre_eV": -11.71, "lower_mark_eV": -12.3, "upper_mark_eV": -11.3}, "Cr 3d": {"electrons_per_atom": 4.1, "centre_eV": -1.92, "lower_mark_eV": -5.6, "upper_mark_eV": -0.2}, "C 2p": {"electrons_per_atom": 1.4, "centre_eV": -6.01, "lower_mark_eV": -6.6, "upper_mark_eV": -4.6}, "P 3p": {"electrons_per_atom": 1.1, "centre_eV": -5.4, "lower_mark_eV": -6.3, "upper_mark_eV": -2.7}, "O 2p": {"electrons_per_atom": 5.0, "centre_eV": -3.18, "lower_mark_eV": -6.8, "upper_mark_eV": -0.8}}, "shares_within_0.3_eV_of_the_valence_band_top_percent": {"Cr 3d": 49, "O 2p": 47, "the rest": 3}, "shares_within_0.3_eV_of_the_conduction_band_bottom_percent": {"Cr 3d": 72, "O 2p": 13, "P 3p": 2, "the rest": 12}, "shares_of_the_highest_filled_state_percent": {"O 2p": 51, "Cr 3d": 46, "the rest": 3}, "shares_of_the_lowest_empty_state_percent": {"Cr 3d": 74, "O 2p": 11, "P 3p": 2, "the rest": 14}}, "ground_state": {"method": "r²SCAN+U", "program": "our DFT code", "energy_above_hull_meV_per_atom": 22, "magnetic_order": "antiferromagnetic"}, "notes_on_the_results": {"notes": ["The highest energy at which K 3p holds most of the states is −11.24 eV, and the next band begins 2.50 eV above that."]}, "run_times": {"this_property": ["Our DFT code, r²SCAN+U single point with density of states (24 atoms, 60 k-points, 540-point k-mesh for the density of states, spin-polarised): 6.8 min on 16 vCPUs (Intel Xeon)."]}}